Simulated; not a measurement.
{"material": "amorphous Si₇₃Ca₂₇ oxide", "nominal_atomic_percent": {"Ca": 9.89, "O": 63.37, "Si": 26.74}, "how_its_cells_were_made": "The learned potential PET-MAD-S 1.6 cooled 6 melts of about 101 atoms (starting temperature 3500 to 4300 K) at 77 to 95 K/ps, with its pressure corrected to DFT's, to 45% of their starting temperature, and then to 300 K in a few ps. VASP, in r²SCAN+rVV10 without spin, then relaxed each glass's atoms and volume at 0 K. Springs kept the hot anions from pairing. So fast a quench leaves more disorder than a real glass has, and the composition may really crystallise or unmix.", "cells": 6, "density": {"method": "The volume that VASP's r²SCAN+rVV10 gave after the learned potential's quench.", "known_error": "It was 4% from the measured density (root mean square) in 45 oxide glasses and dense films.", "g_per_cm3": 2.59}, "thermal_conductivity": {"method": "Calculated by the harmonic theory of Allen and Feldman, in r²SCAN+rVV10 without spin, by our plane-wave PAW DFT code. That relaxed each cell's atoms again at its volume, to 0.003 eV/Å, and found its force constants by perturbation theory, at 500 eV and Γ. They were interpolated to 4×4×4 wavevectors, with the long-ranged forces of the Born charges. A mode's diffusivity sums its couplings to the others by the heat flux, and we gave that sum's delta function a Gaussian's standard deviation of 1.3 to 1.4 meV, which is four spacings of the lower half of the modes. The modes have Bose–Einstein statistics, and the structure is frozen at every temperature. Anharmonicity, the long free paths of sound waves, any electrons' heat and a film's interfaces are left out.", "known_error": "It usually reads low, and it failed its check on films. For about 55 bulk oxide glasses at room temperature, it gave a median 0.8 of the measured value, and 0.65 to 1.1 for eight in ten. About a quarter of those were measured as diffusivities, which we multiplied by our own heat capacities. For 19 oxide and nitride films the median was 0.8 too, but that range was 0.5 to 1.6, and it predicted the changes between one laboratory's films no better than assuming none. In–Zn and In–Ga–Zn oxides read 0.45 to 0.75, and no oxide of Hf or Zr could be checked. Other temperatures are nearly unchecked, and the cold values can be much lower still, as Si₃N₄'s was at 100 K.", "numerical_tests": "In tests on three to fourteen oxide cells each, other k-points, a higher cutoff or HSE06 moved the value at 300 K by under 2%. Twice the atoms moved Al₂O₃'s by 2%, and SiO₂'s by −1 ± 8%. VASP's force constants, with our own sum, agreed within 3% in two cells.", "at_300_k_w_per_m_k": 0.844, "its_standard_error_over_the_cells": 0.02, "by_cell_at_300_k_w_per_m_k": {"1": 0.846, "2": 0.779, "3": 0.823, "4": 0.912, "5": 0.88, "6": 0.826}, "thermal_diffusivity_at_300_k_mm2_per_s": 0.444, "by_temperature_w_per_m_k": {"100 K": 0.441, "150 K": 0.602, "200 K": 0.71, "250 K": 0.787, "300 K": 0.844, "400 K": 0.922, "500 K": 0.971, "600 K": 1.0}}, "minimum_thermal_conductivity": {"method": "Cahill and Pohl's formula, for comparison, with the speeds of sound from Voigt's averages of VASP's r²SCAN+rVV10 elastic constants. For those a learned potential proposed how the ions follow a strain.", "known_error": "For about 75 oxides and nitrides, the value at 300 K was a median 1.0 times the measured one, and 0.7 to 1.6 for eight in ten. Such cells' Young's moduli average about a fifth under the measured ones, so the speeds are probably a tenth low.", "longitudinal_and_transverse_speeds_km_per_s": [5.8, 3.28], "at_300_k_w_per_m_k": 1.0, "at_high_temperature_w_per_m_k": 1.2}, "thermodynamics": {"method": "Our harmonic sums over the same r²SCAN+rVV10 modes of our DFT code, at constant volume.", "known_error": "They weren't checked against measurements. They leave out anharmonicity, expansion, the glass transition and the configurational entropy.", "heat_capacity_j_per_g_k": {"100 K": 0.282, "150 K": 0.433, "200 K": 0.554, "250 K": 0.653, "300 K": 0.733, "400 K": 0.854, "500 K": 0.934, "600 K": 0.988}, "vibrational_entropy_at_300_k_j_per_k_and_mole_of_atoms": 15.7, "zero_point_energy_mev_per_atom": 94.6}, "vibrations": {"method": "Our sums over the same harmonic r²SCAN+rVV10 modes and Allen–Feldman diffusivities of our DFT code, with the cells pooled. A participation ratio is 1 where all atoms share a mode's energy equally.", "known_error": "They weren't checked against measurements. In four cells of various glasses, VASP's wavenumbers agreed within about 5 cm⁻¹ (root mean square). So small a cell describes the lowest band poorly, and overstates a localised mode's participation ratio.", "columns": ["per cent of the modes", "their mean diffusivity in mm²/s", "per cent of the conductivity at 300 K", "their mean participation ratio at Γ", "per cent of the infrared intensity at Γ, by the Born charges of every cell"], "by_wavenumber_per_cm": {"0 to 100": [6.5, 0.836, 19.1, 0.43, 0.4], "100 to 200": [14.4, 0.614, 30.0, 0.39, 2.3], "200 to 300": [14.0, 0.459, 20.3, 0.43, 4.0], "300 to 400": [12.6, 0.359, 12.8, 0.46, 5.7], "400 to 500": [12.4, 0.308, 9.4, 0.44, 11.6], "500 to 600": [6.0, 0.216, 2.7, 0.34, 3.5], "600 to 700": [4.4, 0.215, 1.6, 0.31, 2.5], "700 to 800": [5.7, 0.205, 1.6, 0.24, 5.9], "800 to 900": [3.8, 0.096, 0.4, 0.13, 6.8], "900 to 1000": [5.4, 0.113, 0.5, 0.12, 19.6], "1000 to 1100": [8.7, 0.187, 1.0, 0.2, 25.6], "1100 to 1200": [5.3, 0.276, 0.7, 0.16, 10.7], "1200 to 1300": [0.6, 0.18, 0.0, 0.05, 1.4]}}, "dielectric_response": {"method": "Perturbation theory in r²SCAN+rVV10 by our DFT code, on a shifted 2×2×2 mesh, with the ions' part from the harmonic modes at Γ. One soft mode can dominate that part in a cell, so these are medians over every cell.", "known_error": "These weren't themselves checked against measurements. In 356 oxide cells both constants were a median 2% above those of a method in VASP, whose static constant erred by about 25% against measured oxides. That one was 1.6 to 1.8 times too high for five of nine films with much La or Zr, and only 0.4 to 0.6 of the four highest measured constants, those of Nb₂O₅, SrTa₂O₆, LaLuO₃ and a bismuth borate.", "electronic_dielectric_constant": 2.46, "static_dielectric_constant": 6.34, "mean_born_charges_e": {"Ca": 2.35, "O": -1.7, "Si": 3.16}}, "run_times": ["r²SCAN+rVV10 relaxation, perturbation theory with a field and Allen–Feldman sums in our DFT code, 6 runs (101 atoms): 377 to 614 s each on 16 vCPUs (AMD EPYC)."]}